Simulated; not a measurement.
{"formula": "Ta2NbFe8Al", "space_group": "P3m1", "property": "plasma frequency and Fermi velocity", "method": {"name": "r²SCAN", "program": "The DFT code and BoltzTraP2 26.3.1", "known_error": "In our tests on 28 metals, its plasma frequencies missed the measured ones by 13% in the median and were mostly too high, most of all in the magnets Fe and FeSn, at 1.7 and 2.6 times the measured."}, "notes": ["BoltzTraP2 interpolated the bands from 1117 irreducible k-points. The sums over the Fermi surface are at 300 K, without spin–orbit coupling. The plasma frequency is Drude's, unscreened. All electrons are taken to have one mean free path λ, which isn't calculated. Correlations that make electrons heavier are left out.", "These are the figures of the magnetic order that is given, and can change much with that order.", "The remaining notes are on the crystal's structure and ground state.", "r²SCAN puts the magnetic metals Cr, Fe and Co too low in energy beside many of their compounds, so one that has been made can seem unstable, most of all where that element is among its competing phases.", "r²SCAN can give a metal moments that are too large, or that the real one lacks, and can choose the wrong order."], "caution": "The crystal's structure or ground state is in some doubt; see the notes after the results.", "structure": {"cell": {"a": 4.833, "c": 7.856}, "sites": [["Ta", "1a", 0, 0, 0], ["Ta", "1b", "1/3", "2/3", 0.4918], ["Nb", "1a", 0, 0, 0.6168], ["Fe", "1c", "2/3", "1/3", 0.0579], ["Fe", "1c", "2/3", "1/3", 0.5586], ["Fe", "3d", 0.4969, 0.5031, 0.8087], ["Fe", "3d", 0.8349, 0.1651, 0.3061], ["Al", "1b", "1/3", "2/3", 0.1169]], "relaxed_in": "r²SCAN", "starting_structure": "a calculated one, made by putting other elements into a structure from the Materials Project or the Crystallography Open Database and relaxing it with the learned potential PET-OMat"}, "values": {"plasma_frequency_eV": 2.27, "rms_fermi_velocity_1e5_m_per_s": 1.94, "resistivity_times_mean_free_path_1e-16_ohm_m2": 20.7, "lowest_plasma_frequency_eV": 2.16, "highest_plasma_frequency_eV": 2.33, "resistivity_times_mean_free_path_along_best_axis_1e-16_ohm_m2": 20.3, "resistivity_times_mean_free_path_along_worst_axis_1e-16_ohm_m2": 21.5, "spin_polarisation_of_current_percent": -16}, "ground_state": {"method": "r²SCAN", "program": "dft", "energy_above_hull_meV_per_atom": 41, "magnetic_order": "ferrimagnetic", "kind_of_order_is_decided_in_this_method": false}, "notes_on_the_results": {"notes": ["The plasma frequency is 2.33 eV in the ab plane and 2.16 along c, with a root mean square of 2.27.", "The resistivity times λ is 20.3 × 10⁻¹⁶ Ω m² in the ab plane and 21.5 along c, with a harmonic mean of 20.7.", "The mean plasma frequency is 1.47 eV for the majority spin and 1.73 eV for the minority spin, which add in squares. In these sums the two spins have 0.43 and 0.26 states per eV and atom, with root-mean-square velocities of 1.59 and 2.42 × 10⁵ m/s. With one relaxation time, the current's spin polarisation is 16%, in favour of the minority spin.", "The remaining notes are on the crystal's structure and ground state.", "The magnetic order is undecided, since the lowest states are too close to rank with confidence."]}, "run_times": {"this_property": ["r²SCAN single point with band energies, 10 runs (12 atoms, 800 k-points, spin-polarised): from 36 s (bands at 69 k-points) to 83 s (bands at 320 k-points) on 16 vCPUs (AMD EPYC), summing to 10 min.", "BoltzTraP2, band interpolation and Boltzmann transport, 4 runs (12 atoms, 17 bands): from 6 s (69 irreducible k-points) to 18 s (1,117 irreducible k-points) on 4 vCPUs (AMD EPYC), summing to 39 s.", "Together these used 2.8 vCPU-hours."]}}